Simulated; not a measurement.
{"formula": "YbAu2Si2", "space_group": "I4/mmm", "property": "surface energy and work function", "of": {"face": "(1 0 1)", "termination": "half a plane of Yb, with Au at 0.98 Å beneath it as cut"}, "method": {"name": "r²SCAN on a slab", "program": "dft", "known_error": "In our r²SCAN tests, work functions were 0.2 eV too low on average and up to 0.7 (37 faces of 16 crystals), and five elements' mean surface energies within 21% of measurement; compounds' are untested."}, "notes": ["The surface stress is rough: in our test on one face of a metal, it went from 0.8 to 1.9 N/m with the mesh and the thickness.", "The cut leaves half of one plane on each side, and a face that ends in a whole plane can have very different values.", "The cut breaks 17.1 Yb–Au (3.31 Å), 17.1 Yb–Si (3.23 Å), 8.5 Au–Au (3.03 Å) and 8.5 Au–Si (2.55 Å) bonds per nm², for the two new faces together.", "The slab is bare and stoichiometric. A learned potential (PET-OMat) chose its cut and starting positions, from which r²SCAN relaxed it. A reconstruction may have been missed, and no other thickness was tried.", "The values leave out spin–orbit coupling.", "The remaining notes are on the crystal's structure and ground state.", "r²SCAN binds trivalent Yb too weakly, by about 0.6 eV for each Yb atom beyond its usual error, and divalent YbCl₂ by 0.4, in our tests against measurement. It also puts Yb's filled 4f levels too high, which narrows the gap of a compound of divalent Yb or closes it."], "caution": "Some of these results are doubtful; see the notes after them.", "values": {"surface_energy_J_per_m2": 1.07, "work_function_eV": 3.51, "tensile_surface_stress_averaged_over_directions_N_per_m": 0.6, "outer_atoms_move_out_from_slab_middle_A": {"Yb": -0.34}}, "structure": {"cell": {"a": 4.281, "c": 10.079}, "sites": [["Yb", "2a", 0, 0, 0], ["Au", "4d", 0, 0.5, 0.25], ["Si", "4e", 0, 0, 0.3868]], "relaxed_in": "r²SCAN", "starting_structure": "a calculated one from the Materials Project", "slab": {"atoms": 40, "thickness_A": 15.8, "surface_cell": {"a": 4.28, "b": 10.95, "gamma": 90.0}}}, "ground_state": {"method": "r²SCAN", "program": "dft", "energy_above_hull_meV_per_atom": 0, "magnetic_order": "none"}, "notes_on_the_results": {"notes": ["Relaxing moves Au atoms by up to 1.1 Å, so the values are of a face that has rearranged, and may no longer end as it was cut.", "Another cut of this face gives 1.1 J/m², as the mean of its two sides.", "The remaining notes are on the crystal's structure and ground state.", "Spin–orbit coupling takes the ground state's density of states at the Fermi level from 0.41 to 0.60 per eV per atom. So large a change may come from a sharp peak, and is then unreliable."]}, "run_times": {"this_property": ["The learned potential PET-OMat, first guess at the structure, which DFT may not use (5 atoms): 6 s on 4 vCPUs (AMD EPYC).", "The learned potential PET-OMat, screening and relaxations of candidate slabs, 3 runs (at most 112 atoms): from 35 s (1 face) to 4.1 min (12 faces) on 16 vCPUs (AMD EPYC), summing to 5.7 min.", "r²SCAN relaxation in a fixed cell, 4 runs (cell with vacuum): from 35 s (30 atoms, 36 k-points, 5 steps) to 88 s (40 atoms, 36 k-points, 6 steps) on 16 vCPUs (AMD EPYC), summing to 4.2 min.", "r²SCAN single point, 6 runs: from 20 s (10 atoms, 1,053 k-points) to 1.9 min (20 atoms, 169 k-points, cell with vacuum) on 16 vCPUs (AMD EPYC), summing to 5.6 min.", "r²SCAN single point, 2 runs (5 atoms): 51 s (2,873 k-points) and 54 s (2,275 k-points) on 4 vCPUs (AMD EPYC).", "Together these used 4.3 vCPU-hours.", "These runs were for 4 cuts of its faces together."]}}